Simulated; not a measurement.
{"formula": "Li2In2GeSe6", "space_group": "Cc", "property": "relaxed structure and ground state", "method": {"name": "r²SCAN", "program": "VASP 6.6.1", "in_general": "The crystal is relaxed with density functional theory in VASP, a plane-wave PAW code, using r²SCAN, a meta-GGA functional, with spin. DFT starts from a learned potential's guess (PET-MAD or PET-OMat) where that lies near the starting structure, and from the starting structure too where the guess goes far. A few collinear magnetic orders are tried wherever a moment survives, and the relaxation keeps the starting symmetry unless such an order lowers it. All this is at 0 K, for perfectly ordered crystals, without zero-point energy, spin–orbit coupling, a Hubbard U or long-range dispersion forces. VASP gives the energies, forces and stresses, and our own optimiser moves the atoms and the cell, with the stress corrected for the finite cutoff."}, "structure": {"cell": {"a": 12.863, "b": 7.54, "c": 12.794, "beta": 109.79}, "sites": [["Li", "4a", 0, 0.1015, 0], ["Li", "4a", 0.2081, 0.2912, 0.6648], ["In", "4a", 0.0201, 0.4093, 0.3112], ["In", "4a", 0.3451, 0.0696, 0.0075], ["Ge", "4a", 0.2731, 0.2325, 0.2501], ["Se", "4a", 0.0152, 0.256, 0.4925], ["Se", "4a", 0.1975, 0.2579, 0.0572], ["Se", "4a", 0.2027, 0.9782, 0.3057], ["Se", "4a", 0.2248, 0.4851, 0.3306], ["Se", "4a", 0.3957, 0.2258, 0.6216], ["Se", "4a", 0.4656, 0.2478, 0.3043]], "relaxed_in": "r²SCAN", "starting_structure": "a measured one from the Crystallography Open Database", "before_relaxation": {"space_group": "Cc", "cell": {"a": 12.723, "b": 7.453, "c": 12.67, "beta": 109.83}, "sites": [["Li", "4a", 0, 0.099, 0], ["Li", "4a", 0.2073, 0.306, 0.6514], ["In", "4a", 0.0189, 0.4084, 0.3067], ["In", "4a", 0.3421, 0.0711, 0.0029], ["Ge", "4a", 0.2721, 0.2323, 0.2472], ["Se", "4a", 0.0131, 0.2558, 0.4877], ["Se", "4a", 0.1963, 0.264, 0.0536], ["Se", "4a", 0.1995, 0.9772, 0.3009], ["Se", "4a", 0.2247, 0.4853, 0.3295], ["Se", "4a", 0.3947, 0.2253, 0.6164], ["Se", "4a", 0.4654, 0.248, 0.299]]}}, "values": {"volume_Å3_per_atom": 26.54, "density_g_per_cm3": 4.49, "formation_energy_eV_per_atom": -0.84, "cohesive_energy_eV_per_atom": 3.29, "band_gap_eV": 1.65, "least_direct_gap_eV": 1.65, "magnetic_order": "none"}, "measured": ["Measured at an unlisted temperature: a = 12.723 Å, b = 7.453 Å, c = 12.670 Å and β = 109.83° (Yin et al., Inorganic Chemistry, 2012; COD 4329226). The relaxed volume is 3.3% larger. In the measured cell, the relaxed fractional coordinates put every atom within 0.16 Å of its measured place."], "notes_on_the_results": {"notes": ["Relaxed Li₂In₂GeSe₆: space group Cc, 22 atoms in the primitive cell, 26.54 Å³ per atom, 4.49 g/cm³", "Neighbours: Li1 and Li2 have 4 Se at 2.65 to 2.73 Å [LiSe₄, with angles of 85 to 124°]. In1 and In2 have 4 Se at 2.61 to 2.64 Å [InSe₄, with angles of 90 to 117°]. Ge has 4 Se (1 at 2.33, 2 at 2.34 and 1 at 2.35 Å) [GeSe₄ tetrahedron, angles 104 to 116°]. Se1 and Se5 have 2 In at 2.61 to 2.62 Å and 2 Li at 2.70 to 2.72 Å. Se2, Se3, Se4 and Se6 have 1 Ge at 2.33 to 2.35 Å, 1 In at 2.62 to 2.64 Å and 1 Li at 2.65 to 2.73 Å. The shortest In–Ge distance is 3.74 Å, Li–Ge 3.74 Å and In–In 3.90 Å.", "DFT ends in this structure both from the starting structure and from a learned potential's guess.", "Formation energy: −0.840 eV per atom, from bcc Li (space group Im-3m), tetragonal In (space group I4/mmm), Ge (space group Fd-3m) and trigonal Se (space group P3_121).", "Magnetism: no moments survive from a start with parallel spins.", "Band gap (r²SCAN): 1.65 eV, direct, at Γ."]}, "run_times": {"this_calculation": ["The learned potential PET-MAD, first guess at the structure, which DFT may not use (22 atoms): 12 s on 4 vCPUs (AMD EPYC).", "VASP, r²SCAN single point, 3 runs (22 atoms): from 3.4 min (15 k-points, spin-polarised, light settings) to 5.9 min (32 k-points) on 16 vCPUs, summing to 13 min.", "The learned potential PET-OMat, finite-difference Hessian to precondition DFT's relaxation, 2 runs (22 atoms): 14 to 16 s each on 4 vCPUs (AMD EPYC).", "VASP, r²SCAN relaxation, 2 runs (22 atoms): 10 min (15 k-points, 3 steps) and 14 min (9 k-points, 5 steps) on 16 vCPUs (AMD EPYC).", "VASP, r²SCAN single point with band energies (22 atoms, 18 k-points, bands at 65 k-points): 27 min on 16 vCPUs (AMD EPYC).", "Together these used 17 vCPU-hours."]}}